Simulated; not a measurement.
{"formula": "Sr5Ga6O14", "space_group": "P2_1/c", "property": "point defect", "of": {"defect": "interstitial H"}, "method": {"name": "DD-RSH-CAM supercell at one k-point, with the atoms held where r²SCAN left them after a search in PBEsol, and corrected for its size", "program": "VASP 6.6.1, with our DFT code for the band gap and the permittivities, and pydefect 0.10.1 for the correction", "known_error": "Hydrogen's levels were 0.13 eV from measured ones on average in eight semiconductors, though in wide gaps it came out deep where a shallow state is also seen."}, "notes": ["Charges from +1 to −1 were calculated, in a supercell of 100 atoms whose images lie 11.6 Å apart. There, at one mean-value k-point, away from Γ, VASP relaxed eleven defect structures with PBEsol, and then, with r²SCAN, the best at each charge that the defect held. A relaxation stops, often at its first step in the second functional, once it is predicted to gain under 4 meV more in the first or 8 meV in the second, and that gain is counted. One that runs out of steps may have up to 50 meV left. The size correction (after Kumagai and Oba) uses a static permittivity of 8.2 to 12.2 by axis.", "VASP then ran DD-RSH-CAM on four of the defect's structures and on the perfect cell, with the atoms held. Those are the states that were stable in r²SCAN or might become so, and the hybrid hasn't tested any other charge. The valence-band top is the perfect cell's highest level, moved by r²SCAN's step from its k-point to the true top, and the gap of 6.6 eV is DD-RSH-CAM's by our DFT code. DD-RSH-CAM's share of exact exchange falls from 100% at short range to 31% at long range, which is the inverse of the crystal's electronic permittivity, and is half way between at 0.4 Å.", "Only its likeliest places were calculated, so a lower one may have been missed. Only the nearest neighbours are listed, so longer bonds may be left out.", "In our tests on nine oxides of Zn, Cd or main-group metals, DD-RSH-CAM's gap was always wider than the measured one, by 0.7 eV on average. So this gap may be too wide, and levels may lie nearer one edge or both than is given.", "The remaining notes are on the crystal's structure and ground state.", "The measured crystal that matches it was made under high pressure, and may be only metastable at normal pressure.", "The gap in r²SCAN is typically 20 to 30% too narrow, by our tests."], "values": {"host_band_gap_eV": 6.63, "stable_charges": [1, -1], "transition_levels": [{"charges": "+1/-1", "above_valence_band_eV": 5.26, "below_conduction_band_eV": 1.37}]}, "structure": {"cell": {"a": 8.156, "b": 8.191, "c": 10.894, "beta": 92.33}, "sites": [["Sr", "2a", 0, 0, 0], ["Sr", "4e", 0.1593, 0.09, 0.469], ["Sr", "4e", 0.4083, 0.7477, 0.0026], ["Ga", "4e", 0.1043, 0.7287, 0.7394], ["Ga", "4e", 0.2688, 0.0862, 0.753], ["Ga", "4e", 0.3867, 0.0598, 0.2122], ["O", "4e", 0.1015, 0.1816, 0.8377], ["O", "4e", 0.1058, 0.7208, 0.9056], ["O", "4e", 0.1633, 0.5774, 0.1618], ["O", "4e", 0.228, 0.5819, 0.6515], ["O", "4e", 0.3369, 0.2381, 0.6387], ["O", "4e", 0.4133, 0.0586, 0.3771], ["O", "4e", 0.4243, 0.0104, 0.8654]], "relaxed_in": "r²SCAN", "starting_structure": "a measured one from the Crystallography Open Database"}, "ground_state": {"method": "r²SCAN", "program": "our DFT code", "energy_above_hull_meV_per_atom": 4, "magnetic_order": "none"}, "notes_on_the_results": {"notes": ["As the Fermi level rises through the gap, the defect's charge goes from +1 to −1. (+1/−1) lies 5.26 eV above the valence-band top and 1.37 eV below the conduction-band bottom. It takes more than one electron at once (negative U), and there the charge 0 lies 1.12 eV higher.", "Counting from the valence-band top, the study from r²SCAN's energies, in HSE06's gap of 4.8 eV, has (+1/−1) at 3.64 eV. That puts (+1/−1) 1.13 eV below HSE06's conduction-band bottom.", "At a charge of +1, it has 2 O at 1.16 to 1.32 Å. At a charge of −1, it has 1 Ga at 1.76 Å and 1 Sr at 2.45 Å."]}, "run_times": {"this_property": ["Our DFT code, r²SCAN DFPT permittivity and Born charges with their ground state (50 atoms, 18 k-points, further k-points of its own for the field's response): 71 s on 16 vCPUs (AMD EPYC).", "Our DFT code, RPA@r²SCAN dielectric matrix at one q-point with its ground state (50 atoms, 1 k-point, 3,033 empty bands, 100 eV screening cutoff): 3.0 min on 16 vCPUs (AMD EPYC).", "Our DFT code, DD-RSH-CAM single point (50 atoms, 8 k-points): 4.2 min on 32 vCPUs (AMD EPYC).", "Our DFT code, DD-RSH-CAM's screened stand-in single point with band energies (50 atoms, 8 k-points, bands at 1 k-point): 3.2 min on 32 vCPUs (AMD EPYC).", "Our DFT code, r²SCAN single point (50 atoms, 18 k-points): 12 s on 16 vCPUs (AMD EPYC).", "Our DFT code, HSE06 single point with band energies (50 atoms, 8 k-points, bands at 1 k-point): 2.8 min on 32 vCPUs (AMD EPYC).", "Our DFT code, r²SCAN single point with band energies (50 atoms, 36 k-points, bands at 4 k-points): 19 s on 16 vCPUs (AMD EPYC).", "Our DFT code, r²SCAN DFPT Γ-point phonons, permittivity and Born charges with their ground state (50 atoms, 18 k-points, further k-points of its own for the field's response): 5.1 min on 16 vCPUs (AMD EPYC).", "pydefect, finite-size charge corrections, 16 runs: 2 to 3 s each on 4 vCPUs, summing to 33 s.", "Its runs, timed or not, include those on the perfect crystal, and the semilocal search for the defect's structures."]}}